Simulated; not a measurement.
{"formula": "BaMgIrZn2", "space_group": "P4/mmm", "property": "Bader charges", "method": {"name": "r²SCAN, with Bader's analysis of the density", "program": "our DFT code", "known_error": "In our tests on over 100 crystals, our DFT code's and VASP's mean charges of an element differed by 0.01 e in the median, and by about 0.3 e at most, in perchlorates, where our DFT code's match a calculation with all the electrons."}, "notes": ["A Bader charge is not an oxidation state: in a salt it's usually smaller, and in an alloy it also counts how the atoms share the space.", "Our own script averages the atoms' charges, and gives any maximum of the density on a bond between two like atoms of a non-metal or metalloid to those atoms.", "Electrons between the atoms, as in an electride, count as an atom's unless the density has a maximum there.", "The values leave out spin–orbit coupling."], "values": {"mean_charges_e": {"Ba": 1.23, "Mg": 1.3, "Ir": -2.42, "Zn": -0.05}, "mean_basin_volumes_Å3": {"Ba": 29.3, "Mg": 10.1, "Ir": 37.8, "Zn": 21.8}}, "structure": {"cell": {"a": 4.932, "c": 4.959}, "sites": [["Ba", "1a", 0, 0, 0], ["Mg", "1c", 0.5, 0.5, 0], ["Ir", "1d", 0.5, 0.5, 0.5], ["Zn", "2e", 0, 0.5, 0.5]], "relaxed_in": "r²SCAN", "starting_structure": "a calculated one from the Alexandria database"}, "ground_state": {"method": "r²SCAN", "program": "our DFT code", "energy_above_hull_meV_per_atom": 32, "magnetic_order": "none"}, "run_times": {"this_property": ["Our DFT code, r²SCAN single point with Bader charges (5 atoms, 686 k-points): 13 s on 4 vCPUs (AMD EPYC)."]}}